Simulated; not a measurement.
{"formula": "Ba3AgAl4", "space_group": "Pmmn", "property": "Bader charges", "method": {"name": "r²SCAN, with Bader's analysis of the density", "program": "our DFT code", "known_error": "In our tests on over 100 crystals, our DFT code's and VASP's mean charges of an element differed by 0.01 e in the median, and by about 0.3 e at most, in perchlorates, where our DFT code's match a calculation with all the electrons."}, "notes": ["Sites are numbered by element in the order of the structure's list, and are given only where an element's atoms differ by 0.05 e or more.", "A Bader charge is not an oxidation state: in a salt it's usually smaller, and in an alloy it also counts how the atoms share the space.", "Our own script averages the atoms' charges, and gives any maximum of the density on a bond between two like atoms of a non-metal or metalloid to those atoms.", "Electrons between the atoms, as in an electride, count as an atom's unless the density has a maximum there."], "structure": {"origin_choice": 2, "cell": {"a": 6.188, "b": 12.814, "c": 6.464}, "sites": [["Ba", "2a", 0.25, 0.25, 0.0308], ["Ba", "4e", 0.25, 0.5039, 0.6873], ["Ag", "2b", 0.25, 0.75, 0.8173], ["Al", "4e", 0.25, 0.6421, 0.1881], ["Al", "4f", 0.5103, 0.25, 0.5347]], "relaxed_in": "r²SCAN", "starting_structure": "a calculated one from the Alexandria database"}, "values": {"mean_charges_e": {"Ba": 1.16, "Ag": -1.36, "Al": -0.53}, "charges_of_unlike_sites_e": {"Al1": -0.64, "Al2": -0.42}, "mean_basin_volumes_Å3": {"Ba": 32.0, "Ag": 30.5, "Al": 32.4}}, "ground_state": {"method": "r²SCAN", "program": "our DFT code", "energy_above_hull_meV_per_atom": 46, "magnetic_order": "none"}, "run_times": {"this_property": ["Our DFT code, r²SCAN single point with Bader charges (16 atoms, 180 k-points): 17 s on 16 vCPUs (AMD EPYC)."]}}